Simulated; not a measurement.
{"formula": "V(C4O4)F·2H2O", "space_group": "P2_1/c", "property": "magnetic ordering temperature, exchange couplings and magnons", "method": {"name": "r²SCAN+U+rVV10 (U = 1 eV on V) fit to collinear orders' energies, with a classical Monte Carlo", "program": "The DFT code and UppASD 6.0.2", "known_error": "On oxides and fluorides with a U it was mostly too low, and came within a quarter of the measured ordering temperature for 7 of 9 in our first test but only 1 of 11 in a second, where it gave 0.1 to 2 times the measured one, and it was far too high for a ferromagnetic iodide."}, "notes": ["The couplings are from the energies of collinear orders, with the relaxed crystal held. 13 runs were made, in cells of up to 64 atoms. The k-meshes have 16 to 36 points.", "The magnons are from linear spin-wave theory without anisotropy.", "The Curie–Weiss temperature is much rougher than an ordering temperature, and can have the wrong sign where couplings compete.", "A coupling's neighbours are the number of such pairs that an atom of its first site has, on average.", "With the same couplings, quantum spins S would have mean-field and Curie–Weiss temperatures (S + 1)/S times as large as these classical ones.", "With a U the couplings and magnons may still be too strong. Classical spins order too low, which can hide that in the temperature.", "The remaining notes are on the crystal's structure and ground state.", "In our tests on oxides, the gap in r²SCAN with a U missed measured ones by 0.5 eV on average, and was about as often too wide as too narrow.", "r²SCAN+U+rVV10 can choose the wrong magnetic order, or give one to a crystal that really has none."], "caution": "Some of these results are doubtful; see the notes after them.", "values": {"neel_temperature_K": 23, "mean_field_temperature_K": 73, "curie_weiss_temperature_K": -74, "model_keeps_the_order": true, "magnon_bandwidth_meV": 19, "fastest_magnon_speed_km_per_s": 11, "slowest_magnon_speed_km_per_s": 0.79, "mean_spins_with_what_they_induce_μB": {"V": 2.0}, "chief_couplings": [{"pair": "V–V", "distance_Å": 3.85, "neighbours": 2, "spins": "opposed", "J_meV": -8.3}, {"pair": "V–V", "distance_Å": 6.71, "neighbours": 4, "spins": "parallel", "J_meV": 0.02}, {"pair": "V–V", "distance_Å": 7.27, "neighbours": 4, "spins": "opposed", "J_meV": 0.0}, {"pair": "V–V", "distance_Å": 7.76, "neighbours": 2, "spins": "parallel", "J_meV": -0.05}, {"pair": "V–V", "distance_Å": 7.8, "neighbours": 2, "spins": "opposed", "J_meV": -1.2}]}, "structure": {"cell": {"a": 3.851, "b": 10.962, "c": 7.758, "beta": 103.7}, "sites": [["V", "2a", 0, 0, 0], ["H", "4e", 0.1341, 0.2326, 0.9864], ["H", "4e", 0.2139, 0.7016, 0.6849], ["C", "4e", 0.3269, 0.028, 0.3845], ["C", "4e", 0.4718, 0.0842, 0.5573], ["O", "4e", 0.0338, 0.6704, 0.5822], ["O", "4e", 0.1121, 0.067, 0.248], ["O", "4e", 0.434, 0.1862, 0.6223], ["F", "2b", 0.5, 0, 0]], "relaxed_in": "r²SCAN+U+rVV10 (U = 1 eV on V)", "starting_structure": "a measured one from the Crystallography Open Database"}, "ground_state": {"method": "r²SCAN+U+rVV10", "program": "dft", "energy_above_hull_meV_per_atom": 180, "magnetic_order": "antiferromagnetic"}, "notes_on_the_results": {"notes": ["They are fitted to E = −Σ J e·e over pairs of unit vectors, so a positive J favours parallel spins. There are 5 couplings, out to 7.8 Å, which take in those of longer bonds. The fit has no separate term for one bond within that reach, at 7.70 Å, so its coupling is either missing or taken in by others. The fit misses the energies by 0.00 meV per spin, where those energies span 19 meV per spin.", "All of one atom's couplings add up to: V +19.0 meV. In such a sum each counts as positive where it favours this order. In the model, parallel spins lie 19 meV per spin above this order, with the structure held.", "In the model this order is stable against every small turn, so no spiral, canting or other order lies lower.", "In one direction its order has next to no stiffness, since its layers or chains are hardly coupled or since couplings cancel, and a lone layer or chain of such spins never quite orders. So the Monte Carlo's figure is only an estimate: the temperature at which the order spreads across the finite sample that was simulated, or across one of its layers. Whether and where the real crystal orders would depend on its anisotropy and on quantum fluctuations, which are left out."]}, "run_times": {"this_property": ["r²SCAN+U+rVV10 single point, 13 runs (spin-polarised): from 16 s (32 atoms, 36 k-points) to 36 s (64 atoms, 20 k-points) on 16 vCPUs (AMD EPYC), summing to 5.4 min.", "UppASD, classical Heisenberg Monte Carlo temperature scan with the model's ground state and spin waves (4 spins and 28 couplings per cell, supercells of some thousands of spins): 31 s on 16 vCPUs (AMD EPYC).", "Together these used 94 vCPU-minutes."]}}